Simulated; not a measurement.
{"property": "core-level binding energies and their shifts (XPS)", "surface": "amorphous InGaZnO₄ with 6.9 OH per nm²", "species": "SiH2Cl2 (dichlorosilane), adsorbed whole. Its Si is bonded to 1 O of the surface. It accepts 2 hydrogen bonds.", "structure_from": "r²SCAN+rVV10 in our DFT code relaxed it, after a search with a learned potential. It's the lowest structure found in which the adsorbate stays whole, but the search also met a lower product of a reaction. In that functional it lies at -1.11 eV from the clean slab and the free adsorbate.", "series": ["Core levels after adsorption of the chlorosilanes on amorphous InGaZnO₄ with 6.9 OH per nm², changing the number of Cl", "Core levels after adsorption of the disubstituted silanes, SiH2X2, on amorphous InGaZnO₄ with 6.9 OH per nm², changing the group X", "Core levels after adsorption of SiH2Cl2 on hydroxylated amorphous oxides, changing the oxide"], "slab": "The slab was cut from a glass that the learned potential PET-MAD-S 1.6 quenched from the melt, and that r²SCAN+rVV10 relaxed to zero stress. Its lower part is held, and carries three split water molecules. That potential placed the water, and annealed the slab, and r²SCAN+rVV10 then chose among several forms. Here its cell has 55 O, 12 Zn, 12 In, 12 Ga, 16 H, Si and 2 Cl in all, on 1.16 nm², which makes 0.86 of the added species per nm². This is one patch of 1.2 nm² of one glass, whose sites differ from each other and from other patches'. The clean face is metastable, as a rearranged form of a slab of 105 atoms lies about 0.4 eV lower in r²SCAN+rVV10.", "definition": "A binding energy is the energy that takes one electron out of that atom's core shell, with the other electrons relaxed and the nuclei held, as in the main line of an X-ray photoelectron spectrum (XPS). It counts from the clean face's vacuum level, with the substrate's own lines held where they are on the clean face, as spectra are aligned in practice. A measured spectrum counts from the sample's Fermi level, and so lies several eV lower, so it's the distances between the lines here, the substrate's included, that compare with one. A shift is this line less the other, so that a positive one is a higher binding energy. Its initial-state part is the change in the depth of the shell's Kohn–Sham level without a hole, and its final-state part is the rest, which is negative where the hole is better screened. Satellites, multiplets and vibrations are left out.", "method": "Plane-wave PAW DFT in VASP 6.6.1, in r²SCAN, HSE06 and PBEsol, all on that one structure, with a cutoff of 450 eV, real-space projectors, Gaussian smearing of 0.05 eV, the Γ point, and the Coulomb kernel cut off across the vacuum. The PAW files are O, Zn, In_d, Ga_d, H, Si_GW and Cl_GW. Each energy is the difference of two self-consistent total energies, with and without the hole (ΔSCF). The hole is spherical and has no spin, and the rest of the core is frozen. The runs have no spin. The electron leaves the slab. Our own classical correction turns the thin slab, with a hole in every cell, into a thick solid with one hole. It treats the hole as a charge in a layered dielectric (after Komsa and Pasquarello, Phys. Rev. Lett. 110, 095505, 2013), whose permittivity is the slab's own answer to a field in r²SCAN. With a hole the bands' fillings are held, with few or no empty bands, so VASP's warnings of too few bands and of their order are expected. The energy is minimised until a step gains under 3 meV, or for at most 16 steps (twice, if those still gain over 30), in PBEsol from the ground state's orbitals, and then in each other functional from the last one's. That aims at the state which grows out of the ground state, though where the hole pulls an empty level down, electrons can drift into it. Charges are Bader's, from critic2, and count the hole's own. They're only a rough guide to a shift, since a hole makes its atom's basin swell, and the border between two atoms of one element moves easily. So a species' gain of Bader electrons overstates what the hole draws from the slab, most of all where its atom is bonded to the surface. A bond here is a distance within about 0.4 Å of the sum of two covalent radii.", "scale": "The calculation gives only differences, so each functional is made to match one measured line of each element, which no shift depends on: Si 2p3/2 at 107.1 eV in SiH4 gas (our estimate from the 107.3 eV that Ozaki et al., 2016 give for Si 2p, which we take for the doublet's centre); Cl 2p3/2 at 207.39 eV in HCl gas (as given by Beach, 1985); O 1s at 539.9 eV in H2O gas (as given by Ozaki et al., 2016); Ga 2p3/2 at 1116.4 eV from the Fermi level in gallium (as given by the X-Ray Data Booklet), with HSE06 made to match r²SCAN on GaMe3 gas instead; In 3d5/2 at 443.9 eV from the Fermi level in indium (as given by the X-Ray Data Booklet), with HSE06 made to match r²SCAN on InMe3 gas instead; Zn 2p3/2 at 1021.8 eV from the Fermi level in zinc (as given by the X-Ray Data Booklet), with HSE06 made to match r²SCAN on ZnMe2 gas instead. ", "known_errors": "Our lab check was on OH, water and small molecules on oxides, half of them on TiO₂. r²SCAN missed 14 measured shifts between two lines of one element in one sample by 0.30 eV on average, or 11% of their mean size (HSE06 by 0.31 eV and PBEsol by 0.29 eV), and by 1.1 at most, and had the right sign in 14 of the 14 of 0.2 eV or more. It missed 4 distances between lines of unlike elements by 0.34 eV on average, or 0.16% (HSE06 by 0.26 eV and PBEsol by 0.53 eV), and by 0.5 at most. That met our own marks. It had no case like this one, with such a species on this sort of substrate, so these values' errors may be larger. The scale of Ga, In and Zn is set in a metallic crystal, and carries over to other materials less well. On such scales r²SCAN's binding energies of gases were off from measurements by -0.1 to +0.1 eV for Sn, -1.2 to -0.3 eV for Ti, -1.1 to -0.3 eV for Cr, +0.3 to +0.4 eV for Fe and +0.2 to +0.9 eV for Co (at most 0.3%), and no other element was tested. A distance between such a line and another element's has that error too, and shifts between like compounds should be surer. On the molecules by which we chose the PAW files, r²SCAN's shifts differed on average from those of all-electron PySCF, whose whole core relaxes, by 0.18 eV for Si (7%; 6 molecules; 0.11 eV in the final-state part alone), 0.09 eV for Cl (3%; 7 molecules; 0.03 eV in the final-state part alone), 0.03 eV for O (2%; 8 molecules; 0.05 eV in the final-state part alone), 0.04 eV for Ga (2%; 4 molecules; 0.29 eV in the final-state part alone), 0.04 eV for In (2%; 3 molecules; 0.08 eV in the final-state part alone) and 0.14 eV for Zn (6%; 3 molecules; 0.29 eV in the final-state part alone). In tests on a few insulators and semiconductors, a line moved by 0.03 eV on average and 0.16 at most with the holes twice as far apart, at the same coverage (21 holes, in PBEsol); by 0.03 eV on average and 0.10 at most with a thicker slab (9 holes, in PBEsol); by 0.01 eV on average and 0.08 at most with a finer k-mesh (15 holes, in PBEsol); by 0.03 eV on average and 0.13 at most with a cutoff of 600 eV and exact projectors (9 holes, in r²SCAN). Between our thin slabs of one compound, the distance of the substrate's own lines from each other varies by up to about 0.4 eV (0.7 in SrTiO₃). No shift of a surface species from a free molecule was checked against measurements, and such a one also has the error of the face's vacuum level. The lines are for this coverage, and include the field of the species in the other cells. In three PBEsol tests outside metals, a quarter of the coverage moved a line by 0.14 to 0.37 eV, or 14 to 27% of the species' change to the vacuum level. A line also depends on its structure: bonds 0.02 Å shorter moved one molecule's Hf 4f by 0.22 eV.", "substrate": {"about": "Its own lines are of a hole on one atom near the clean slab's middle, which is only 5 Å under its outermost atoms, moved by their initial-state shifts to the mean of that element's atoms there.", "binding_energy_eV": {"In 3d5/2": {"r²SCAN": 448.97, "HSE06": 449.05, "PBEsol": 448.82}, "Ga 2p3/2": {"r²SCAN": 1121.72, "HSE06": 1121.84, "PBEsol": 1121.49}, "Zn 2p3/2": {"r²SCAN": 1025.85, "HSE06": 1025.97, "PBEsol": 1025.75}, "O 1s": {"r²SCAN": 534.55, "HSE06": 534.54, "PBEsol": 534.64}}, "standard_deviation_of_those_atoms'_levels_in_r²SCAN_eV": {"In": 0.35, "Ga": 0.36, "Zn": 0.21, "O": 0.43}, "electronic_permittivity_in_the_slab's_middle_in_r²SCAN": 4.0, "change_of_the_vacuum_level_from_the_clean_face's_in_r²SCAN_eV": 0.33}, "lines": [{"line": "Si 2p3/2", "atom": "Si1", "which_is": "Si in SiH2Cl2, bonded to 2 H and 2 Cl, and to O of the surface", "atoms_like_it_with_itself": 1, "bond_lengths_ang": {"H": [1.47, 1.47], "Cl": [2.11, 2.32], "surface O": [1.84]}, "height_over_the_clean_face's_outermost_heavy_atom_ang": 0.7, "binding_energy_eV": {"r²SCAN": 107.1, "HSE06": 107.22, "PBEsol": 106.88}, "shifts": [{"from": "free SiH2Cl2's Si bonded to 2 H and 2 Cl", "eV": {"r²SCAN": -1.74, "HSE06": -1.66, "PBEsol": -1.86}, "initial-state_part_in_r²SCAN_eV": -0.45, "final-state_part_in_r²SCAN_eV": -1.29}], "in_r²SCAN": {"bader_charge_without_and_with_the_hole_e": [2.78, 2.09], "species'_gain_of_bader_electrons_with_the_hole": 0.26, "correction_for_the_hole's_images_already_included_eV": 2.94}}, {"line": "Cl 2p3/2", "atom": "Cl2", "which_is": "Cl in SiH2Cl2, bonded to Si", "atoms_like_it_with_itself": 1, "bond_lengths_ang": {"Si": [2.32]}, "hydrogen_bonds": ["accepted from O, 2.09 Å from the H", "accepted from O, 2.54 Å from the H"], "height_over_the_clean_face's_outermost_heavy_atom_ang": 1.3, "binding_energy_eV": {"r²SCAN": 203.48, "HSE06": 203.48, "PBEsol": 203.48}, "shifts": [{"from": "free SiH2Cl2's Cl bonded to Si", "eV": {"r²SCAN": -2.98, "HSE06": -2.95, "PBEsol": -2.98}, "initial-state_part_in_r²SCAN_eV": -1.53, "final-state_part_in_r²SCAN_eV": -1.45}], "in_r²SCAN": {"bader_charge_without_and_with_the_hole_e": [-0.76, 0.01], "species'_gain_of_bader_electrons_with_the_hole": 0.14, "correction_for_the_hole's_images_already_included_eV": 3.03}}, {"line": "Cl 2p3/2", "atom": "Cl3", "which_is": "Cl in SiH2Cl2, bonded to Si", "atoms_like_it_with_itself": 1, "bond_lengths_ang": {"Si": [2.11]}, "height_over_the_clean_face's_outermost_heavy_atom_ang": -1.3, "binding_energy_eV": {"r²SCAN": 204.49, "HSE06": 204.51, "PBEsol": 204.37}, "shifts": [{"from": "free SiH2Cl2's Cl bonded to Si", "eV": {"r²SCAN": -1.97, "HSE06": -1.93, "PBEsol": -2.09}, "initial-state_part_in_r²SCAN_eV": -0.42, "final-state_part_in_r²SCAN_eV": -1.55}], "in_r²SCAN": {"bader_charge_without_and_with_the_hole_e": [-0.76, -0.03], "species'_gain_of_bader_electrons_with_the_hole": 0.14, "correction_for_the_hole's_images_already_included_eV": 2.79}}, {"line": "O 1s", "atom": "O4", "which_is": "surface O bonded to H and Ga, and to Si of the species", "atoms_like_it_with_itself": 1, "bond_lengths_ang": {"H": [1.01], "Ga": [1.87], "species Si": [1.84]}, "hydrogen_bonds": ["donated to O, 1.61 Å from the H"], "height_over_the_clean_face's_outermost_heavy_atom_ang": 0.4, "binding_energy_eV": {"r²SCAN": 537.56, "HSE06": 537.6, "PBEsol": 537.5}, "shifts": [{"from": "the substrate's own line", "eV": {"r²SCAN": 3.02, "HSE06": 3.07, "PBEsol": 2.86}, "initial-state_part_in_r²SCAN_eV": 1.72, "final-state_part_in_r²SCAN_eV": 1.3}], "in_r²SCAN": {"bader_charge_without_and_with_the_hole_e": [-1.42, -0.88], "correction_for_the_hole's_images_already_included_eV": 2.86}}], "agreement_of_the_functionals": {"shifts_whose_sign_they_agree_on": 4, "shifts_whose_sign_they_disagree_on": 0, "their_mean_span": "0.15 eV, or 6% of the shifts' mean size"}, "clean_face's_top_atoms'_binding_energies_in_r²SCAN_eV": ["O bonded to H, Ga and In, 2.7 Å deep: 535.99", "O bonded to H, Ga and In, 0.3 Å deep: 537.20", "O bonded to H and Ga, 0.0 Å deep: 536.09", "O bonded to H and Ga, 0.4 Å deep: 536.46", "O bonded to H and 2 Zn, 1.8 Å deep: 536.45", "O bonded to H, In and Zn, 0.5 Å deep: 535.83"], "structure": {"about": "In Å, with z along the outward normal. The atoms with lines are numbered, and the rest of the species and the slab's nearest atoms follow.", "cell_ang": [[10.829, 0.0, 0.0], [0.318, 10.751, 0.0], [0.0, 0.0, 24.0]], "atoms": ["Si1 0.00 0.00 0.00", "Cl2 -1.95 -1.11 0.59", "Cl3 -0.60 0.15 -2.02", "O4 1.55 0.93 -0.34", "H 0.77 -1.22 0.30", "H -0.42 1.07 0.91", "H 1.26 1.90 -0.43", "Ga 2.78 0.66 -1.73", "H -1.97 -2.19 -1.19", "H -4.30 -1.21 -0.36", "O 0.67 3.28 -1.01", "O 2.62 2.10 -2.86", "O -2.16 -2.75 -1.97", "Ga -1.07 -2.54 -3.46", "O -1.57 -1.23 -4.63", "O 4.59 0.93 -1.30", "O 3.29 -0.90 -2.51", "H 0.49 4.11 -0.56", "H -2.49 2.93 -1.65", "O 0.23 2.76 -4.05", "O -4.93 -1.60 -0.99", "Ga 1.33 3.41 -2.72", "O 0.81 -2.84 -3.22", "Zn -1.68 2.84 -4.10"]}, "run_times": ["the ground state of a slab in VASP, in PBEsol and then r²SCAN and then HSE06, with its answer to a field (110 atoms): 1,305 s on 16 vCPUs (AMD EPYC).", "a core hole of a slab in VASP, in PBEsol and then r²SCAN and then HSE06, 4 runs (110 atoms): 773 to 1,268 s each on 16 vCPUs (AMD EPYC, Intel Xeon)."]}